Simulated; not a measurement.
{"material": "amorphous SiO₂/largely crystalline HfO₂ with an oxide layer of 75% Zr and 25% Al", "family": "dipole layers between amorphous silica and largely crystalline hafnia", "design": {"dopant": "Zr", "codopant": "Al", "share": 25}, "added_cations_1e14_per_cm2": {"Al": 1.81, "Zr": 5.44}, "method": "Learned potentials made this structure. NEP89 quenched the two films, and PET-MAD relaxed them, and then, with every mass set to 25 u, melted the middle of the stack at 5000 K, held it at 3200 K for 4.5 ps, cooled it to 1400 K in 9 ps and then to 100 K, and relaxed it. r²SCAN at 500 eV (PAW, Γ point, dipole correction) then relaxed it for up to 12 steps, towards 0.12 eV/Å. Atoms tagged 0 stayed where the potentials put them, and those tagged 2 moved as one body. The undoped stacks' and crystalline oxides' values were calculated beforehand in the DFT code, with the same PAW files. A threshold shift is the vacuum step of a blank, which is the same stack with a layer of HfO₂, less this stack's.", "check_against_measurements": "This method missed its check: for six elements, differences between mean shifts were 0.32 V off, where 0.25 was allowed and predicting no change gives 0.44. That supports a large change's direction, and not its size. The other quantities are unchecked. Measured with Al alone, in other stacks: +40 mV for each 10¹⁴/cm² (Suarez-Segovia et al., IEEE Electron Device Letters), and +0.12 V for 0.56 nm of its oxide (Zheng et al., IEEE Transactions on Electron Devices, 2022). No measured shift was compared for Zr.", "limits": "There is no silicon channel, gate metal or fixed charge, and the layer was put at the interface by hand. The potentials have no explicit long-range electrostatics. PET-MAD's energies favour large dipoles more than r²SCAN's do, so it probably exaggerates differences between layers. The slab's free faces can set its gap. The melt's height is fixed by an assumed volume for each oxide, which the added thickness mostly repeats.", "note": "This is one small glass. Its step scatters from glass to glass by 0.6 to 1.2 V, depending on the layer, so only the mean of many is a prediction. A state's shares are as the DFT code divides it among the atoms, and another division would give other shares.", "zero_of_the_shifts": "The blank only adds HfO₂ to HfO₂, which should shift nothing, yet its vacuum step lies 0.26 ± 0.05 V from that of the stack with no layer, for an unknown cause. So the zero of these shifts is unsure by about that much, and those from the blank were mostly more negative than the measured ones. This layer's mean shift is negative from the blank and positive from the stack with no layer, so the calculation doesn't show which way it moves a threshold.", "threshold_shift_of_all_cells_V": {"mean": -0.049, "standard_error": 0.066, "cells": 128, "mean_from_the_stack_with_no_layer": 0.216}, "r2SCAN": {"vacuum_step_hafnia_less_silica_eV": -0.675, "slab_gap_eV": 3.891, "highest_filled_state_shares": {"Si": 0.0, "O": 0.95, "Hf": 0.05, "Zr": 0.0, "Al": 0.0}, "lowest_empty_state_shares": {"Si": 0.0, "O": 0.39, "Hf": 0.57, "Zr": 0.05, "Al": 0.0}, "threshold_shift_V": -0.717, "largest_force_left_eV_per_angstrom": 0.106, "dopants": {"Al": {"effective_coordination_number": 3.89, "oxygen_bond_angstrom": 1.785, "share_of_its_oxygens_on_Si": 0.5, "share_of_its_oxygens_on_Hf": 0.38}, "Zr": {"effective_coordination_number": 4.58, "oxygen_bond_angstrom": 2.031, "share_of_its_oxygens_on_Si": 0.29, "share_of_its_oxygens_on_Hf": 0.5}}, "Si_O_Si_bridges": 43, "oxygens_on_one_Si": 10, "O_O_bonds": 0}, "structure_from_the_learned_potentials": {"cell_angstrom": [10.5, 10.5, 29.0], "elements": "Si O O O O O O O O O Si Si O Si O O O O O Si O O Si Si Si O O Si O O O O O Si Si Si Si O O O Si O Si O O Si O Si O O O O O O O Si Si O O Si O Si Si O O Si O O O O O Si Hf Hf O Hf Hf O O O Hf O Hf O O O O O O O O O O O Hf Hf O O O O O O O O O O O Hf O O O Hf O Hf Hf O Hf O O Hf O Hf Hf O O Hf O O Hf O O Hf Hf O Hf O O O Hf O Hf O O Hf O O O O O O O O Zr O O O O O Zr Al Zr Al O Zr Zr Zr O", "tags": "01001000000011111010000110011010001111010101011010101011001001100001111011121212221222222221112211222112122112121211121212221112211121211112122111111111111111111111111", "positions_angstrom": [[1.001, 0.464, 6.296], [0.741, 9.148, 10.083], [0.733, 9.462, 5.669], [10.414, 1.648, 5.954], [2.063, 6.83, 10.173], [9.079, 9.995, 8.633], [3.467, 5.588, 7.508], [7.79, 6.24, 5.308], [2.524, 7.428, 5.683], [0.857, 7.606, 7.621], [3.625, 1.691, 6.76], [9.263, 5.832, 5.891], [9.21, 2.502, 12.493], [4.162, 9.58, 11.597], [3.821, 3.113, 12.437], [7.005, 4.027, 12.1], [6.665, 6.57, 12.156], [1.061, 4.887, 7.858], [2.773, 8.82, 11.776], [0.24, 6.236, 8.251], [2.949, 3.075, 7.246], [9.174, 3.035, 7.988], [0.988, 7.881, 6.018], [6.607, 5.234, 13.081], [2.128, 5.33, 10.795], [4.939, 6.402, 5.36], [7.831, 2.153, 5.93], [7.639, 2.557, 11.919], [10.176, 6.554, 9.75], [4.55, 7.909, 7.44], [4.929, 1.861, 10.243], [6.599, 3.22, 7.988], [0.977, 0.293, 7.902], [2.572, 4.368, 8.12], [3.992, 3.732, 13.929], [0.071, 10.328, 9.177], [9.588, 5.399, 10.715], [7.442, 8.867, 10.479], [10.41, 6.859, 5.298], [5.368, 8.657, 12.1], [3.802, 6.824, 6.475], [7.718, 2.365, 10.275], [9.294, 2.764, 6.364], [8.442, 4.691, 9.818], [5.089, 1.95, 6.092], [6.353, 7.792, 11.129], [2.866, 4.36, 9.722], [7.906, 3.385, 8.965], [2.396, 1.806, 10.681], [3.947, 0.714, 7.993], [6.754, 1.584, 12.865], [9.305, 6.053, 7.515], [10.301, 1.064, 10.158], [6.349, 5.993, 7.47], [0.578, 4.501, 10.877], [3.808, 1.862, 11.438], [7.565, 9.588, 8.964], [6.233, 4.165, 5.533], [0.792, 7.558, 12.417], [6.339, 5.727, 5.863], [6.504, 0.295, 8.738], [4.981, 0.591, 9.215], [1.509, 8.123, 11.06], [2.498, 0.951, 5.848], [7.126, 8.416, 7.945], [6.422, 2.822, 6.401], [9.533, 4.225, 5.638], [9.257, 5.843, 12.192], [5.68, 7.142, 9.779], [2.679, 5.52, 12.263], [4.419, 9.807, 10.017], [5.906, 7.376, 8.175], [3.036, 2.296, 19.567], [8.733, 3.075, 19.562], [4.949, 0.509, 17.042], [8.845, 7.072, 23.273], [1.725, 5.287, 19.396], [1.842, 8.326, 21.689], [3.622, 9.635, 20.102], [1.845, 0.352, 21.884], [3.594, 9.738, 22.172], [5.344, 8.326, 21.691], [7.246, 6.836, 17.669], [0.097, 5.922, 23.697], [3.594, 3.116, 23.644], [8.844, 5.6, 21.887], [0.094, 8.362, 23.646], [5.343, 3.076, 21.687], [7.09, 3.114, 23.643], [7.094, 8.365, 23.648], [3.596, 0.675, 23.697], [8.0, 1.215, 19.43], [4.819, 2.497, 18.77], [3.6, 4.502, 19.98], [3.595, 4.487, 22.172], [0.094, 9.737, 22.175], [6.962, 2.126, 15.701], [8.629, 8.369, 13.533], [0.095, 3.114, 23.642], [7.093, 0.675, 23.702], [1.845, 3.077, 21.688], [6.866, 9.418, 19.871], [0.031, 4.433, 20.042], [3.595, 5.925, 23.7], [0.297, 6.684, 14.806], [8.844, 8.327, 21.691], [5.346, 0.351, 21.883], [1.861, 9.093, 19.01], [2.753, 4.503, 14.664], [5.343, 5.601, 21.884], [8.099, 10.26, 17.278], [7.094, 9.737, 22.177], [8.854, 7.686, 18.589], [1.846, 7.072, 23.271], [5.616, 4.427, 18.969], [9.99, 2.56, 18.142], [5.141, 8.473, 19.388], [8.843, 0.35, 21.888], [8.82, 5.341, 17.2], [5.345, 1.822, 23.271], [1.912, 7.175, 19.414], [8.844, 1.823, 23.272], [5.344, 7.072, 23.273], [7.093, 5.926, 23.697], [9.386, 0.218, 14.85], [3.12, 1.356, 16.462], [4.418, 2.376, 14.843], [0.095, 0.675, 23.698], [1.846, 1.824, 23.271], [8.371, 7.635, 16.075], [0.11, 9.813, 19.932], [10.204, 7.09, 16.868], [7.093, 4.488, 22.172], [2.44, 0.833, 18.357], [0.095, 4.488, 22.172], [5.143, 4.867, 13.744], [7.231, 4.432, 20.075], [1.158, 1.713, 13.075], [8.75, 9.666, 19.136], [1.847, 5.602, 21.881], [7.664, 4.111, 16.048], [3.59, 8.366, 23.643], [8.844, 3.076, 21.689], [0.452, 3.638, 16.932], [3.539, 7.526, 14.911], [2.923, 10.251, 15.532], [6.055, 10.077, 14.821], [2.149, 3.439, 18.242], [6.052, 8.38, 17.306], [7.519, 5.24, 14.421], [4.1, 0.518, 12.35], [1.319, 2.183, 15.833], [7.989, 9.352, 15.08], [6.107, 5.166, 17.093], [5.761, 6.562, 19.215], [7.27, 3.18, 17.996], [0.685, 8.679, 17.391], [0.979, 5.568, 17.454], [10.22, 1.852, 14.374], [5.954, 1.338, 14.41], [6.739, 1.231, 17.644], [9.786, 7.128, 13.283], [9.554, 3.478, 15.426], [4.407, 8.989, 16.07], [0.606, 2.333, 11.329], [2.249, 6.398, 14.042], [3.619, 8.576, 17.857]]}, "structure_after_r2SCAN": {"cell_angstrom": [10.5, 10.5, 29.0], "elements": "Si O O O O O O O O O Si Si O Si O O O O O Si O O Si Si Si O O Si O O O O O Si Si Si Si O O O Si O Si O O Si O Si O O O O O O O Si Si O O Si O Si Si O O Si O O O O O Si Hf Hf O Hf Hf O O O Hf O Hf O O O O O O O O O O O Hf Hf O O O O O O O O O O O Hf O O O Hf O Hf Hf O Hf O O Hf O Hf Hf O O Hf O O Hf O O Hf Hf O Hf O O O Hf O Hf O O Hf O O O O O O O O Zr O O O O O Zr Al Zr Al O Zr Zr Zr O", "tags": "01001000000011111010000110011010001111010101011010101011001001100001111011121212221222222221112211222112122112121211121212221112211121211112122111111111111111111111111", "positions_angstrom": [[1.001, 0.464, 6.296], [0.748, 9.179, 10.048], [0.733, 9.462, 5.669], [10.414, 1.648, 5.954], [2.086, 6.872, 10.083], [9.079, 9.995, 8.633], [3.467, 5.588, 7.508], [7.79, 6.24, 5.308], [2.524, 7.428, 5.683], [0.857, 7.606, 7.621], [3.625, 1.691, 6.76], [9.263, 5.832, 5.891], [9.253, 2.571, 12.379], [4.156, 9.613, 11.572], [3.742, 3.173, 12.314], [7.024, 4.054, 12.039], [6.685, 6.603, 12.078], [1.061, 4.887, 7.858], [2.772, 8.84, 11.743], [0.24, 6.236, 8.251], [2.949, 3.075, 7.246], [9.174, 3.035, 7.988], [0.988, 7.881, 6.018], [6.607, 5.276, 12.989], [2.162, 5.392, 10.75], [4.939, 6.402, 5.36], [7.831, 2.153, 5.93], [7.675, 2.592, 11.855], [10.169, 6.587, 9.737], [4.55, 7.909, 7.44], [4.937, 1.891, 10.2], [6.599, 3.22, 7.988], [0.977, 0.293, 7.902], [2.572, 4.368, 8.12], [3.972, 3.817, 13.792], [0.06, 10.351, 9.167], [9.607, 5.427, 10.706], [7.435, 8.899, 10.472], [10.41, 6.859, 5.298], [5.353, 8.685, 12.089], [3.802, 6.824, 6.475], [7.712, 2.353, 10.228], [9.294, 2.764, 6.364], [8.485, 4.676, 9.816], [5.089, 1.95, 6.092], [6.342, 7.838, 11.106], [2.884, 4.371, 9.713], [7.906, 3.385, 8.965], [2.402, 1.786, 10.529], [3.947, 0.714, 7.993], [6.786, 1.601, 12.752], [9.305, 6.053, 7.515], [10.274, 1.09, 10.13], [6.349, 5.993, 7.47], [0.622, 4.578, 10.858], [3.777, 1.889, 11.353], [7.565, 9.588, 8.964], [6.233, 4.165, 5.533], [0.784, 7.561, 12.31], [6.339, 5.727, 5.863], [6.504, 0.295, 8.738], [4.989, 0.603, 9.203], [1.527, 8.15, 10.99], [2.498, 0.951, 5.848], [7.126, 8.416, 7.945], [6.422, 2.822, 6.401], [9.533, 4.225, 5.638], [9.26, 5.857, 12.177], [5.661, 7.17, 9.77], [2.754, 5.621, 12.189], [4.43, 9.816, 9.997], [5.906, 7.376, 8.175], [3.061, 2.48, 19.317], [8.816, 3.328, 19.24], [5.003, 0.63, 16.82], [8.926, 7.361, 22.935], [1.811, 5.497, 19.097], [1.923, 8.615, 21.35], [3.717, 9.906, 19.783], [1.926, 0.64, 21.545], [3.675, 10.027, 21.834], [5.425, 8.615, 21.352], [7.293, 6.961, 17.434], [0.178, 6.211, 23.358], [3.675, 3.404, 23.305], [8.926, 5.888, 21.549], [0.175, 8.651, 23.307], [5.424, 3.364, 21.349], [7.171, 3.403, 23.305], [7.175, 8.653, 23.31], [3.677, 0.964, 23.359], [8.176, 1.417, 19.151], [4.832, 2.658, 18.515], [3.679, 4.728, 19.67], [3.676, 4.776, 21.834], [0.175, 10.026, 21.837], [7.04, 2.205, 15.528], [8.603, 8.451, 13.333], [0.176, 3.402, 23.303], [7.174, 0.964, 23.364], [1.926, 3.366, 21.349], [6.903, 9.717, 19.502], [0.088, 4.699, 19.717], [3.676, 6.213, 23.361], [0.295, 6.817, 14.684], [8.924, 8.615, 21.352], [5.427, 0.64, 21.545], [1.937, 9.313, 18.779], [2.734, 4.57, 14.56], [5.424, 5.89, 21.546], [8.157, 10.4, 17.024], [7.175, 10.026, 21.839], [8.896, 7.84, 18.372], [1.927, 7.36, 22.932], [5.649, 4.601, 18.721], [10.039, 2.817, 17.793], [5.206, 8.692, 19.074], [8.924, 0.639, 21.55], [8.882, 5.465, 17.033], [5.426, 2.111, 22.932], [2.024, 7.378, 19.095], [8.925, 2.111, 22.934], [5.425, 7.361, 22.935], [7.174, 6.214, 23.359], [9.443, 0.259, 14.624], [3.175, 1.453, 16.231], [4.459, 2.479, 14.688], [0.176, 0.963, 23.359], [1.926, 2.112, 22.932], [8.438, 7.749, 15.862], [0.198, 10.065, 19.658], [10.252, 7.279, 16.729], [7.174, 4.777, 21.834], [2.459, 1.016, 18.118], [0.176, 4.776, 21.833], [5.121, 4.937, 13.594], [7.32, 4.717, 19.744], [1.216, 1.778, 12.928], [8.851, 9.841, 18.86], [1.928, 5.89, 21.542], [7.772, 4.182, 15.898], [3.671, 8.654, 23.304], [8.924, 3.365, 21.35], [0.584, 3.848, 16.616], [3.569, 7.591, 14.735], [2.982, 10.366, 15.272], [6.057, 10.163, 14.614], [2.201, 3.629, 17.977], [6.121, 8.512, 16.995], [7.501, 5.338, 14.324], [4.068, 0.565, 12.29], [1.374, 2.279, 15.616], [7.998, 9.46, 14.886], [6.172, 5.294, 16.861], [5.772, 6.765, 18.931], [7.275, 3.307, 17.785], [0.684, 8.914, 17.188], [1.086, 5.779, 17.161], [10.275, 1.913, 14.235], [5.984, 1.427, 14.292], [6.784, 1.34, 17.486], [9.766, 7.201, 13.196], [9.641, 3.63, 15.151], [4.462, 9.104, 15.801], [0.65, 2.391, 11.21], [2.232, 6.496, 13.94], [3.669, 8.769, 17.59]]}, "run_times": ["melt and quench of 2 cells with the learned potential PET-MAD, 64 runs (167 atoms): 2,811 to 7,148 s each on 4 vCPUs (AMD EPYC, Intel Xeon).", "r²SCAN relaxation, 128 runs (167 atoms): 130 to 963 s each on 16 vCPUs (AMD EPYC, Intel Xeon).", "HSE06 single point, 4 runs (167 atoms): 444 to 1,041 s each on 16 vCPUs (AMD EPYC, Intel Xeon)."]}